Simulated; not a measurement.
{"formula": "W3Rh3Pt2", "space_group": "Pmmm", "property": "optical response and colour of a metal", "method": {"name": "r²SCAN", "program": "dft", "known_error": "In our tests on 21 metals, its reflectance near 633 nm missed the measured one by 4 percentage points in the median, but by 19 to 28 in copper, TiN and AuAl₂, and in an earlier test by 38 in VN."}, "notes": ["The spectrum is that of independent particles, without local fields or spin–orbit coupling. The free electrons' damping isn't calculated, but taken as 0.1 eV. The transitions between bands are smeared by 0.1 eV, and their lifetimes, which would smooth peaks and dips, are left out.", "A reflectance is a flat surface's at normal incidence, and the colour is that of its mirror reflection in daylight. They and ε are means over polarisations. The film is free-standing and has that mean ε, and the sunlight is AM1.5G. The sphere is far smaller than the wavelength, and a value for a range is a mean over photon energy.", "The lowest plasmon is taken as the first energy at which ε₁ rises through zero with an ε₂ under 2, or under 5 if that zero is sharp. The strongest peak of energy loss can lie far higher. Over 8 eV ε₁ often grazes zero, so the plasmon can be many eV wide, and another zero could have counted. Its energy hasn't been tested against measurement."], "structure": {"cell": {"a": 3.869, "b": 3.991, "c": 7.621}, "sites": [["W", "1a", 0, 0, 0], ["W", "2s", 0.5, 0, 0.2492], ["Rh", "1c", 0, 0, 0.5], ["Rh", "1f", 0.5, 0.5, 0], ["Rh", "1h", 0.5, 0.5, 0.5], ["Pt", "2r", 0, 0.5, 0.2493]], "relaxed_in": "r²SCAN", "starting_structure": "a calculated one from the Alexandria database"}, "values": {"unscreened_plasma_energy_of_free_electrons_eV": 3.99, "least_unscreened_plasma_energy_over_polarisations_eV": 3.5, "polarisation_of_plasmon_and_onset": "along b", "lowest_plasmon_eV": 13.55, "interband_onset_eV": null, "reflectance_percent": {"450 nm": 64, "550 nm": 66, "633 nm": 67, "650 nm": 67}, "permittivity_at_633_nm": {"ε1": -6.7, "ε2": 41}, "interband_ε2": {"0.5 eV": 101, "0.75 eV": 93, "1 eV": 85, "1.25 eV": 59, "1.5 eV": 48, "2 eV": 40, "3 eV": 24, "5 eV": 11}, "plasmonic_quality_−ε1/ε2_at_633_nm": 0.16, "colour_CIELAB": {"L*": 85, "a*": 0, "b*": 2, "C*": 2}, "sunlight_absorbed_by_an_opaque_piece_percent": 32, "daylight_through_a_10_nm_film_percent": 11, "width_of_hyperbolic_range_eV": 0.0, "absorption_of_a_small_sphere_in_water_um2_per_um3": {"400 to 700 nm": 8.4, "700 to 1350 nm": 2.6}, "mean_interband_ε2_from_800_to_2500_nm": 76}, "ground_state": {"method": "r²SCAN", "program": "dft", "energy_above_hull_meV_per_atom": 74, "magnetic_order": "none"}, "notes_on_the_results": {"notes": ["The free electrons' plasma energy is 3.99 eV (4.1 along a, 4.3 along b and 3.5 along c). The plasmon is given for light polarised along b, where the crystal conducts best. That polarisation's ε₁ first rises through zero at 0.52 eV, but with an ε₂ of 79 that is too damped to count as a plasmon. The lowest zero that is sharp, or has little loss, is the plasmon at 13.55 eV.", "For light polarised along b, the ε₂ of the transitions between bands is already over 1 at 0.3 eV, the lowest energy that is looked at, so no onset is given. A clear window, in which it stays under 1 just above the plasmon, is looked for only where the plasmon lies under 5 eV.", "At 633 nm, depending on the polarisation, it reflects 70% along a, 62% along b and 68% along c, a contrast of 8 points.", "The absorption of a small sphere of it in water has no strong, clear peak between 0.5 and 5 eV, but rises to 42 μm² per μm³ by 5 eV. The sphere's plasmon needs ε₁ near −3.5 and a small ε₂.", "From 2.38 eV to 2.92 eV, ε₁ is negative for one polarisation and positive for another, and that is the widest of several such stretches. But to count as hyperbolic it has to be larger in size than ε₂ in both, and no such range is 0.05 eV wide. Within that stretch it comes nearest at 2.64 eV, where ε is −11 + 28i along a, 2.2 + 26i along b and −12 + 30i along c."]}, "run_times": {"this_property": ["r²SCAN single point with independent-particle optics (8 atoms, 540 k-points, 270-point k-mesh for the optics, 143 bands, k·p interpolation between the k-points): 1.8 min on 4 vCPUs (AMD EPYC)."]}}